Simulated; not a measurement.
{"formula": "Pd2ScF8", "space_group": "C2/m", "property": "orbital make-up of the electronic states", "method": {"name": "r²SCAN, with Löwdin's projections of the states", "program": "our DFT code", "known_error": "In our tests on 61 crystals, our DFT code and VASP agreed within 0.05 eV on a centre and 1 point on a share nine times in ten, but another choice of orbitals often changes a share by 10 to 60% of itself, and typically moves a centre by 0.1 eV, or by 0.3 for an early metal's d and 0.7 for a metal's p."}, "notes": ["Our DFT code projects the states on free atoms' orbitals, made orthogonal by Löwdin's method, and our own script averages over energy, so counts and shares are approximate.", "A shell's centre is the mean energy of the middle 80% of its filled states, over all its element's atoms, and its marks are the means around their 10% and 90% points. Its count includes its share of the bonds, so a formally empty shell has one too.", "What a shell has below the lowest energy that is counted, as in the 2s bands of N, O and F, is left out, so its count can be short.", "Energies are from the Fermi level, and states are counted down to −12 eV. A shell may have gaps between its marks, so its centre is a mean and needn't be a level. Weight in a distant band can pull a mark far out, and the centre too.", "Densities of states are of both spins, and are converged to about 5%, except beside narrow peaks and in dips. Those at the Fermi level are averaged over about 0.1 eV, so beside a steep edge they take in its tail.", "The rest of the states lies in shells that aren't named, such as most elements' outer s, or in no orbital, as between the atoms. Most metals' empty p shells aren't projected on, so their neighbours' counts and shares take in part of that weight.", "The d shell of Sc is wide enough to take in part of the neighbours' states, so its weight in the filled states and at the Fermi level can be too high.", "The remaining notes are on the crystal's structure and ground state.", "Without a U, r²SCAN can turn an insulating oxide or halide with moments into a metal.", "r²SCAN can give a metal moments that are too large, or that the real one lacks, and can choose the wrong order."], "structure": {"cell": {"a": 9.032, "b": 6.772, "c": 4.881, "beta": 98.42}, "sites": [["Pd", "4i", 0.3772, 0, 0.7456], ["Sc", "2a", 0, 0, 0], ["F", "4i", 0.1588, 0, 0.7525], ["F", "4i", 0.4082, 0, 0.2576], ["F", "8j", 0.118, 0.2083, 0.2397]], "relaxed_in": "r²SCAN", "starting_structure": "a calculated one from the Alexandria database"}, "values": {"filled_shells": {"Pd 4d": {"electrons_per_atom": 8.1, "centre_eV": -2.66, "lower_mark_eV": -6.4, "upper_mark_eV": -1.0}, "Sc 3d": {"electrons_per_atom": 1.0, "centre_eV": -5.38, "lower_mark_eV": -7.0, "upper_mark_eV": -2.8}, "F 2p": {"electrons_per_atom": 5.6, "centre_eV": -4.74, "lower_mark_eV": -6.5, "upper_mark_eV": -2.7}}, "states_at_the_fermi_level_per_eV_per_atom": 0.1, "mean_states_per_eV_per_atom_in_ranges_from_the_fermi_level": {"−1.5 to 0 eV": 0.5, "−0.3 to 0 eV": 0.11, "0 to 0.3 eV": 0.12, "0 to 1.5 eV": 0.3}, "shares_at_the_fermi_level_percent": {"Pd 4d": 71, "F 2p": 23, "the rest": 5}, "states_at_the_fermi_level_per_eV_per_atom_of_its_element": {"Pd 4d": 0.41, "Sc 3d": 0.005, "F 2p": 0.032}}, "ground_state": {"method": "r²SCAN", "program": "our DFT code", "energy_above_hull_meV_per_atom": 80, "magnetic_order": "antiferromagnetic"}, "notes_on_the_results": {"notes": ["Within 1.5 eV of the Fermi level the density of states, per eV and atom and averaged over about 0.1 eV, is highest (2.18) at −1.40 eV. It stays above half of that from −1.78 to −1.27 eV, which reaches beyond those 1.5 eV. Unaveraged, it is under 0.002, as in a gap or a very light band, from about +0.58 to +0.83 eV.", "The remaining notes are on the crystal's structure and ground state.", "The ground state's Fermi level lies about 0.5 eV below a gap of about 0.3 eV, with 2 holes between them for every 22 atoms."]}, "run_times": {"this_property": ["Our DFT code, r²SCAN single point with density of states (22 atoms, 224 k-points, 1,008-point k-mesh for the density of states, spin-polarised): 9.6 min on 16 vCPUs (AMD EPYC)."]}}